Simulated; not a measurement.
{"formula": "C8H7CoNO5", "space_group": "P-1", "property": "one free layer's structure and bands, and the energy to peel it off the crystal", "method": {"name": "r²SCAN+rVV10, with HSE06 for the gap that is marked so", "program": "dft", "known_error": "Layers with moments or a Hubbard U are all but untested against measurement, and in our tests of r²SCAN+rVV10 on others its exfoliation energies lay within the wide scatter of measurements for three crystals and 35% under the one measurement for a fourth, the gaps of 11 monolayers were on average a fifth narrower than tunnelling spectra give on a substrate (which itself narrows them), and the ionisation energies of three dichalcogenides were within 0.15 eV of the usual values on a substrate, so that with the narrow gaps their affinities came out 0.4 to 0.6 eV too large, while wide-gap BN's ionisation energy was 1.5 eV too small. Those tests were all without HSE06."}, "notes": ["The layers touch through hydrogen atoms and may be held by hydrogen bonds, which hold none of the crystals in our tests.", "Here k is in the reciprocal vectors of the layer's cell.", "The layer's values leave out spin–orbit coupling.", "The free layer keeps the order of spins that it has within the crystal, and no other was tried.", "The shortest contact between the crystal's layers is H–O.", "The layer was relaxed with about 14 Å of vacuum between its images, keeping its symmetry, and wasn't tested for distortions or unstable vibrations. Its cell is converged to about 0.3% by its stress, with any steps made between relaxations in fixed cells.", "The space group and the ground state are the bulk crystal's, as are the sizes of the errors in the later notes, though their warnings about the method hold for the layer too.", "The remaining notes are on the crystal's structure and ground state.", "Without a U, the gap in r²SCAN+rVV10 of a compound with moments on an open d shell can be several times too narrow.", "r²SCAN+rVV10 can choose the wrong magnetic order, or give one to a crystal that really has none."], "caution": "Some of these results are doubtful; see the notes after them.", "values": {"exfoliation_energy_meV_per_Å2": 26.3, "exfoliation_energy_meV_per_atom": 52, "layer_band_gap_eV": 1.92, "layer_gap_is_direct": null, "layer_least_direct_gap_eV": 1.92, "layer_least_direct_gap_at": "Γ", "layer_band_gap_hse06_eV": 3.9, "layer_ionisation_energy_eV": 4.64, "layer_electron_affinity_eV": 2.73, "layer_magnetic_order": "antiferromagnetic", "layer_thickness_between_outermost_nuclei_Å": 5.3, "layer_strain_when_freed_percent": {"least": -2.6, "greatest": 0.7}, "layer_spacing_in_the_crystal_Å": 4.65, "shortest_contact_between_layers_Å": 1.76}, "structure": {"free_layer": {"layer_group_in_its_standard_setting": "p-1", "cell": {"a": 8.552, "b": 10.126, "gamma": 100.99}, "columns": ["element", "x", "y", "height_Å", "moment_within_its_sphere_μB"], "atoms": [["N", 0.1442, 0.276, -2.075, -0.01], ["N", 0.8558, 0.724, 2.075, 0.01], ["H", 0.177, 0.2035, -2.649, 0.0], ["H", 0.1557, 0.3628, -2.6, 0.0], ["H", 0.5674, 0.4091, -2.398, 0.0], ["H", 0.4879, 0.5188, -1.706, 0.0], ["H", 0.9933, 0.0223, -1.64, 0.0], ["H", 0.9535, 0.4373, -1.19, 0.0], ["H", 0.3959, 0.8747, -0.552, 0.0], ["H", 0.6041, 0.1253, 0.552, 0.0], ["H", 0.0465, 0.5627, 1.19, 0.0], ["H", 0.0067, 0.9777, 1.64, 0.0], ["H", 0.5121, 0.4812, 1.706, 0.0], ["H", 0.4326, 0.5909, 2.398, 0.0], ["H", 0.8443, 0.6372, 2.6, 0.0], ["H", 0.823, 0.7965, 2.649, 0.0], ["Co", 0.3328, 0.3144, -0.548, -2.53], ["Co", 0.6672, 0.6856, 0.548, 2.53], ["C", 0.991, 0.2349, -1.497, 0.01], ["C", 0.9308, 0.0989, -1.278, 0.0], ["C", 0.9076, 0.3311, -1.037, 0.0], ["C", 0.7928, 0.06, -0.525, 0.0], ["C", 0.7659, 0.2912, -0.328, 0.01], ["C", 0.7393, 0.916, -0.173, -0.01], ["C", 0.3229, 0.6052, -0.158, 0.01], ["C", 0.7104, 0.1558, -0.04, 0.0], ["C", 0.2896, 0.8442, 0.04, 0.0], ["C", 0.6771, 0.3948, 0.158, -0.01], ["C", 0.2607, 0.084, 0.173, 0.01], ["C", 0.2341, 0.7088, 0.328, -0.01], ["C", 0.2072, 0.9399, 0.525, 0.0], ["C", 0.0924, 0.6689, 1.037, 0.0], ["C", 0.0692, 0.9011, 1.278, 0.0], ["C", 0.009, 0.7651, 1.497, -0.01], ["O", 0.4658, 0.4296, -2.154, -0.01], ["O", 0.3472, 0.1144, -0.859, -0.04], ["O", 0.7836, 0.8243, -0.847, 0.04], ["O", 0.4616, 0.6439, -0.649, 0.02], ["O", 0.2559, 0.4835, -0.049, -0.03], ["O", 0.7441, 0.5165, 0.049, 0.03], ["O", 0.5384, 0.3561, 0.649, -0.02], ["O", 0.2164, 0.1757, 0.847, -0.04], ["O", 0.6528, 0.8856, 0.859, 0.04], ["O", 0.5342, 0.5704, 2.154, 0.01]], "relaxed_in": "r²SCAN+rVV10"}, "bulk_crystal": {"cell": {"a": 6.412, "b": 6.974, "c": 9.641, "alpha": 107.5, "beta": 94.97, "gamma": 98.2}, "sites": [["N", "2i", 0.1369, 0.2596, 0.2061], ["H", "2i", 0.0342, 0.2132, 0.11], ["H", "2i", 0.0807, 0.37, 0.2808], ["H", "2i", 0.0839, 0.4875, 0.8789], ["H", "2i", 0.1853, 0.8587, 0.5559], ["H", "2i", 0.3366, 0.9765, 0.705], ["H", "2i", 0.3087, 0.1198, 0.9626], ["H", "2i", 0.4233, 0.5585, 0.3951], ["Co", "2i", 0.1072, 0.0125, 0.2982], ["C", "2i", 0.1679, 0.2884, 0.6094], ["C", "2i", 0.2433, 0.5403, 0.8616], ["C", "2i", 0.2871, 0.8117, 0.1014], ["C", "2i", 0.3151, 0.4483, 0.73], ["C", "2i", 0.3428, 0.3328, 0.1813], ["C", "2i", 0.3773, 0.6984, 0.9712], ["C", "2i", 0.4141, 0.2412, 0.0485], ["C", "2i", 0.478, 0.4874, 0.2918], ["O", "2i", 0.0233, 0.762, 0.3691], ["O", "2i", 0.0889, 0.8181, 0.0848], ["O", "2i", 0.1938, 0.8973, 0.6626], ["O", "2i", 0.24, 0.2141, 0.4913], ["O", "2i", 0.3967, 0.9081, 0.2245]], "relaxed_in": "r²SCAN+rVV10", "starting_structure": "a measured one from the Crystallography Open Database"}}, "ground_state": {"method": "r²SCAN+rVV10", "program": "dft", "energy_above_hull_meV_per_atom": 143, "magnetic_order": "antiferromagnetic"}, "notes_on_the_results": {"notes": ["The layer's gap comes out indirect, with its valence top at k = (0.5, 0) and its conduction bottom at Γ, but by under 0.1 eV, too little for the method to settle.", "In HSE06, by the DFT code, at the same positions and without spin–orbit coupling, the layer's gap is 3.90 eV. The crystal's gap in HSE06 is 3.58 eV."]}, "run_times": {"this_property": ["r²SCAN+rVV10 single point, 12 runs (44 atoms, spin-polarised): from 45 s to 59 s (both of those: 54 k-points) on 16 vCPUs (AMD EPYC), summing to 10 min.", "r²SCAN+rVV10 relaxation in a fixed cell, 8 runs (44 atoms, spin-polarised): from 60 s (9 k-points, cell with vacuum, 5 steps) to 2.4 min (54 k-points, 9 steps) on 16 vCPUs (AMD EPYC), summing to 11 min.", "r²SCAN+rVV10 single point with band energies, 2 runs (44 atoms, 9 k-points, spin-polarised, cell with vacuum): 3.1 min (bands at 45 k-points) and 3.5 min (bands at 61 k-points) on 16 vCPUs (AMD EPYC).", "HSE06 single point with band energies, 2 runs (44 atoms, 4 k-points, bands at 1 k-point, spin-polarised, cell with vacuum): 95 s to 1.9 min each on 32 vCPUs (AMD EPYC).", "HSE06 single point with band energies, 2 runs (44 atoms, 18 k-points, spin-polarised): 96 s (bands at 1 k-point) and 2.0 min (bands at 2 k-points) on 16 vCPUs (AMD EPYC).", "Together these used 10 vCPU-hours."]}}